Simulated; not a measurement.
{"formula": "TiV2Al", "space_group": "F-43m", "property": "plasma frequency and Fermi velocity", "method": {"name": "r²SCAN", "program": "The DFT code and BoltzTraP2 26.3.1", "known_error": "In our tests on 28 metals, its plasma frequencies missed the measured ones by 13% in the median and were mostly too high, most of all in the magnets Fe and FeSn, at 1.7 and 2.6 times the measured."}, "notes": ["BoltzTraP2 interpolated the bands from 120 irreducible k-points. The sums over the Fermi surface are at 300 K, without spin–orbit coupling. The plasma frequency is Drude's, unscreened. All electrons are taken to have one mean free path λ, which isn't calculated. Correlations that make electrons heavier are left out.", "These are the figures of the magnetic order that is given, and can change much with that order.", "The remaining notes are on the crystal's structure and ground state.", "r²SCAN can give a metal moments that are too large, or that the real one lacks, and can choose the wrong order.", "r²SCAN's large moments on V made several metals' volumes over 5% too large in our tests."], "structure": {"cell": {"a": 6.24}, "sites": [["Ti", "4a", 0, 0, 0], ["V", "4b", 0.5, 0.5, 0.5], ["V", "4c", 0.25, 0.25, 0.25], ["Al", "4d", 0.75, 0.75, 0.75]], "relaxed_in": "r²SCAN", "starting_structure": "a calculated one from the Open Quantum Materials Database"}, "values": {"plasma_frequency_eV": 3.22, "rms_fermi_velocity_1e5_m_per_s": 2.72, "resistivity_times_mean_free_path_1e-16_ohm_m2": 13.6, "spin_polarisation_of_current_percent": -9}, "ground_state": {"method": "r²SCAN", "program": "dft", "energy_above_hull_meV_per_atom": 35, "magnetic_order": "ferrimagnetic"}, "notes_on_the_results": {"notes": ["The mean plasma frequency is 2.17 eV for the majority spin and 2.38 eV for the minority spin, which add in squares. In these sums the two spins have 0.53 and 0.29 states per eV and atom, with root-mean-square velocities of 2.27 and 3.38 × 10⁵ m/s. With one relaxation time, the current's spin polarisation is 9%, in favour of the minority spin."]}, "run_times": {"this_property": ["r²SCAN single point with band energies, 3 runs (4 atoms, 15×15×15 k-mesh, spin-polarised): from 17 s (bands at 56 k-points) to 37 s (bands at 320 k-points) on 4 vCPUs (AMD EPYC), summing to 73 s.", "BoltzTraP2, band interpolation and Boltzmann transport, 2 runs (4 atoms, 5 bands): 6 s (56 irreducible k-points) and 6 s (120 irreducible k-points) on 4 vCPUs (AMD EPYC).", "Together these used 5.7 vCPU-minutes."]}}